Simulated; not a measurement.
{"formula": "La3PdN", "space_group": "P2/m", "property": "magnetic ground state among collinear orders", "method": {"name": "r²SCAN+rVV10", "program": "dft", "known_error": "On metals with no moment on V to Ni or in an f shell in our tests, it told rightly whether a magnet has a net moment or is an antiferromagnet in 4 of 7, gave moments to 7 of 18 that have no magnetic order, and made weak magnets' moments several times too large. Its competing phases and elements may have used any of our builds. Put on one zero, their energies agreed within 0.13 meV per atom in nine of ten, but about one magnetic run in fifty ended in another state."}, "notes": ["The moments are spins alone, and a site's is that within a sphere whose radius is about 0.4 of its atom's shortest bond.", "A label such as La2 counts that element's sites, in the structure's order."], "caution": "Some of these results are doubtful; see the notes after them.", "structure": {"cell": {"a": 7.8, "b": 3.761, "c": 8.824, "beta": 106.76}, "sites": [["La", "2m", 0.2025, 0, 0.4605], ["La", "2m", 0.4077, 0, 0.1552], ["La", "2n", 0.1642, 0.5, 0.8049], ["Pd", "1a", 0, 0, 0], ["Pd", "1h", 0.5, 0.5, 0.5], ["N", "1e", 0.5, 0.5, 0], ["N", "1f", 0, 0.5, 0.5]], "relaxed_in": "r²SCAN+rVV10", "starting_structure": "a calculated one from the Alexandria database"}, "values": {"magnetic_order": "ferromagnetic", "kind_of_order_is_decided_in_this_method": true, "net_moment_μB_per_formula_unit": 0.24, "magnetisation_T": 0.022, "site_moments_μB": {"La2": 0.06}, "spin_polarisation_at_fermi_level_percent": -10, "list_of_orders": [{"order": "parallel spins", "energy_meV_per_magnetic_atom": 0}, {"order": "no moments", "energy_meV_per_magnetic_atom": 12.6}]}, "ground_state": {"method": "r²SCAN+rVV10", "program": "dft", "energy_above_hull_meV_per_atom": 94}, "notes_on_the_results": {"notes": ["By their coarse meshes of k-points, the list's energies can be several meV off.", "The polarisation is averaged over about 0.1 eV, and is negative since it favours the minority spin.", "The crystal lies 94 meV per atom above another structure of this formula, one built by analogy with a form of La₃ZnN, in space group Pnma.", "The pairs that N bridges at over 140° are La–N–La at 5.10 Å (180°). DFT often gives a metal weak moments that the real one lacks, so this one's may not be real.", "This is the lowest state found from seven collinear starts. The list's distances and energies, per magnetic atom, are from rougher runs with fewer k-points, on the structure relaxed from parallel spins. With the two compared states relaxed and with the full k-points, the best other state lies 11.8 meV per magnetic atom higher. Most of the moment lies outside the spheres of the atoms that count as magnetic, so these energies aren't couplings between those atoms' spins. The atoms that count as magnetic here are 1/3 of the La."]}}